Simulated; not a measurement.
{"formula": "La2SiO5", "space_group": "P2_1/c", "property": "band gap", "method": {"name": "HSE06, without phonons or spin–orbit coupling, but for the values that name the coupling", "program": "dft"}, "notes": ["Coordinates of k are in the reciprocal axes of the conventional cell.", "The remaining notes are on the crystal's structure and ground state.", "A crystal with this formula and space group has been made, but this one began from another, predicted structure, and needn't have the same arrangement of atoms."], "values": {"band_gap_eV": 6.08, "gap_type": "indirect", "valence_top_at": "zone-boundary point k = (0.5, 0, 0)", "conduction_bottom_at": "Γ", "least_direct_gap_eV": 6.16, "least_direct_gap_at": "Γ", "band_gap_with_spin_orbit_eV": 6.08}, "measured": ["Measured: optical gap 4.94 eV (undoped, indirect-allowed Tauc plot, diffuse reflectance)."], "structure": {"cell": {"a": 4.28, "b": 10.501, "c": 10.494, "beta": 90.72}, "sites": [["La", "4e", 0.2398, 0.0626, 0.139], ["La", "4e", 0.2447, 0.7081, 0.0787], ["Si", "4e", 0.3325, 0.1359, 0.7004], ["O", "4e", 0.2322, 0.2476, 0.2987], ["O", "4e", 0.2336, 0.5137, 0.2216], ["O", "4e", 0.2471, 0.5973, 0.4821], ["O", "4e", 0.2617, 0.1863, 0.5557], ["O", "4e", 0.2928, 0.6339, 0.7675]], "relaxed_in": "r²SCAN", "starting_structure": "a calculated one from the Alexandria database"}, "ground_state": {"method": "r²SCAN", "program": "dft", "energy_above_hull_meV_per_atom": 66, "band_gap_eV": 4.98, "magnetic_order": "none"}, "notes_on_the_results": {"notes": ["Spin–orbit coupling doesn't change the gap in r²SCAN on this structure, and so is taken not to change HSE06's.", "The remaining notes are on the crystal's structure and ground state.", "The crystal lies 66 meV per atom above another structure of this formula, one from the Materials Project in space group P2_1/c too but with its atoms arranged differently."], "on_the_method": {"known_error": "In our tests on 19 crystals other than halides to which it gave over 6 eV, HSE06 missed the measured gap, mostly an edge of absorption, by 0.65 eV on average, and was usually too narrow."}}, "run_times": {"this_property": ["HSE06 single point with band energies (32 atoms, 12 k-points, bands at 6 k-points): 45 s on 16 vCPUs (AMD EPYC).", "r²SCAN+SOC single point with band energies (32 atoms, 24 k-points, with a search for the band edges over many further k-points): 41 s on 16 vCPUs (AMD EPYC).", "Together these used 23 vCPU-minutes.", "Of these, the runs added for a study of the band edges with spin–orbit coupling (methods run: r²SCAN+SOC) used 11 vCPU-minutes.", "A calculation may also rest on runs that weren't added for it."]}}